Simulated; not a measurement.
{"formula": "Tl3Cr2Cl7", "space_group": "I4/mmm", "property": "relaxed structure and formation energy", "method": {"name": "r²SCAN+U+rVV10 (U = 1 eV on Cr)", "program": "our DFT code", "known_error": "On oxides and halides with a U in our tests, it missed measured formation enthalpies by 0.03 eV per atom and volumes by 2% on average. Its competing phases and elements may have used any of our builds. Put on one zero, their energies agreed within 0.13 meV per atom in nine of ten, but about one magnetic run in fifty ended in another state."}, "notes": ["A learned potential took the relaxation's first steps, and DFT finished it. No distortion of lower symmetry was looked for, except any that an order of spins or orbitals brings, so the crystal may be unstable against one.", "The values with spin–orbit coupling rest on a further run, with no atom moved and the spins started along c. All the others leave it out. In our tests on six compounds, our DFT code and VASP differed by 0.01 eV per atom on average in the coupling's effect on the formation energy.", "The hull is built from a list of measured and predicted phases of these elements, in the same method. Most of those were relaxed by a learned potential and then loosely by DFT, which in a few left the potential's cell as it was.", "The energies of the metals with a U, and of O₂, F₂ and Cl₂, each have a shift that is fitted to measured formation enthalpies.", "The states at the Fermi level are averaged over about 0.1 eV.", "A label such as Tl1 counts that element's sites, in the structure's order.", "The formation energy is relative to hcp Tl, Cr's fitted energy and Cl₂'s fitted energy.", "Our list of phases has no other structure of this formula, so none was compared.", "r²SCAN+U+rVV10 can choose the wrong magnetic order, or give one to a crystal that really has none."], "caution": "Some of these results are doubtful; see the notes after them.", "values": {"formation_energy_eV_per_atom": -1.258, "energy_above_hull_meV_per_atom": 22, "band_gap_eV": 0.0, "states_at_fermi_level_per_eV_per_atom": 0.16, "unenhanced_sommerfeld_coefficient_mJ_per_K2_per_mol_of_atoms": 0.38, "density_g_per_cm3": 5.22, "volume_Å3_per_atom": 25.58, "magnetic_order": "ferromagnetic", "kind_of_order_is_decided_in_this_method": false, "net_moment_μB_per_formula_unit": 8.0, "formation_energy_with_spin_orbit_eV_per_atom": -1.21, "band_gap_with_spin_orbit_eV": 0.0, "states_at_fermi_level_with_spin_orbit_per_eV_per_atom": 0.16, "dimensions_of_bonding": 3, "is_polar": false, "nearest_neighbours_Å": {"Cr–Cl": 2.46, "Tl–Cl": 3.14}, "neighbours": {"Tl1": "12 Cl (8 at 3.45 and 4 at 3.47 Å) [TlCl₁₂ cuboctahedron]", "Tl2": "9 Cl (1 at 3.14, 4 at 3.32 and 4 at 3.49 Å)", "Cr": "6 Cl (5 at 2.46 and 1 at 2.48 Å) [CrCl₆ octahedron]", "Cl1": "2 Cr at 2.48 Å (180° apart) and 4 Tl at 3.47 Å", "Cl2": "1 Cr at 2.46 Å and 5 Tl (1 at 3.14 and 4 at 3.49 Å)", "Cl3": "2 Cr at 2.46 Å (177° apart) and 4 Tl (2 at 3.32 and 2 at 3.45 Å)"}, "lowest_mixture_of_other_formulas": [{"formula": "TlCrCl3", "space_group": "P2_1/c", "share_of_atoms": 0.833, "formation_energy_eV_per_atom": -1.304, "structure_is_from": "our own calculations"}, {"formula": "TlCl", "space_group": "Pm-3m", "share_of_atoms": 0.167, "formation_energy_eV_per_atom": -1.158, "structure_is_from": "the Materials Project"}], "energy_above_that_mixture_meV_per_atom": 22}, "structure": {"cell": {"a": 4.913, "c": 25.44}, "sites": [["Tl", "2a", 0, 0, 0], ["Tl", "4e", 0, 0, 0.1825], ["Cr", "4e", 0, 0, 0.4026], ["Cl", "2b", 0, 0, 0.5], ["Cl", "4e", 0, 0, 0.3058], ["Cl", "8g", 0, 0.5, 0.095]], "relaxed_in": "r²SCAN+U+rVV10 (U = 1 eV on Cr)", "before_relaxation": {"source": "a calculated one from the Alexandria database", "space_group": "I4/mmm", "cell": {"a": 4.996, "c": 25.774}, "sites": [["Tl", "2a", 0, 0, 0], ["Tl", "4e", 0, 0, 0.182], ["Cr", "4e", 0, 0, 0.4032], ["Cl", "2b", 0, 0, 0.5], ["Cl", "4e", 0, 0, 0.3085], ["Cl", "8g", 0, 0.5, 0.0951]]}}, "notes_on_the_results": {"notes": ["Through its 12 Cl, Tl1 shares faces with 6 Tl and 8 Cr, and corners with 12 Tl. Through its 9 Cl, Tl2 shares faces with 5 Tl and 4 Cr, edges with 4 Tl, and corners with 8 Tl and 1 Cr. Through its 6 Cl, Cr shares faces with 8 Tl, and corners with 1 Tl and 5 Cr (Cr–Cl–Cr 177 to 180°).", "The relaxed crystal is itself among the listed phases, one from Alexandria.", "The magnetic order is undecided, since the lowest states are too close to rank with confidence.", "The Cr ions lie on a symmetry axis and, by a rough count from the net moment, may have their d level partly filled, and no run started from a Jahn–Teller distortion that alternates from ion to ion. So r²SCAN+U+rVV10 could have missed a gap that needs such a distortion, or an order of the orbitals or charges.", "Occupations of the d shells' natural orbitals, out of 1 for each spin, with U = 1 eV on Cr: Cr, majority 0.99 × 3, 0.66, 0.64 and minority 0.13, 0.12, 0.04 × 3.", "The electrons with a U may settle in several states, and this is the lowest that a search found in this cell.", "Its electrons could fill whole bands, but these overlap the next by at least 1.72 eV.", "The crystal comes out as a metal with its U, which suits insulators: a U favours moments, and an order of charges or orbitals that would open a gap can be missed."]}, "run_times": {"relaxation_and_ground_state": ["The learned potential PET-OMat, first guess at the structure, which DFT may not use (12 atoms): 11 s on 4 vCPUs (AMD EPYC).", "Our DFT code, r²SCAN+U+rVV10 single point, 10 runs (12 atoms, spin-polarised): from 13 s (72 k-points, light settings) to 39 s (49 k-points) on 4 vCPUs (Intel Xeon), summing to 3.7 min.", "Our DFT code, r²SCAN+U+rVV10 single point, 8 runs (spin-polarised, light settings): from 8 s (24 atoms, 36 k-points) to 2.3 min (48 atoms, 128 k-points) on 16 vCPUs, summing to 4.1 min.", "Our DFT code, r²SCAN+U+rVV10 search for the lowest filling of the orbitals, 2 runs (12 atoms, 9 k-points, spin-polarised, light settings): 21 s to 1.9 min each on 4 vCPUs (Intel Xeon).", "Our DFT code, r²SCAN+U+rVV10 relaxation, 5 runs (spin-polarised): from 14 s (12 atoms, 288 k-points, 4 steps) to 3.6 min (48 atoms, 48 k-points, 9 steps) on 16 vCPUs, summing to 6.3 min.", "Our DFT code, r²SCAN+U+rVV10 single point with band energies, 2 runs (12 atoms, 288 k-points, spin-polarised): 13 s (bands at 91 k-points) and 28 s (bands at 18 k-points) on 16 vCPUs.", "Our DFT code, r²SCAN+U+rVV10 single point with density of states (12 atoms, 72 k-points, 576-point k-mesh for the density of states, spin-polarised): 14 s on 16 vCPUs (Intel Xeon).", "Our DFT code, r²SCAN+U+rVV10+SOC single point with density of states (12 atoms, 72 k-points, 576-point k-mesh for the density of states): 67 s on 16 vCPUs (Intel Xeon).", "Together these used 3.7 vCPU-hours."]}}